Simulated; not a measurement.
{"formula": "Sr2In3Bi3", "space_group": "Pmmm", "property": "electric field gradients and quadrupole couplings", "method": {"name": "r²SCAN+rVV10", "program": "dft", "known_error": "In our tests on 74 crystals, 83 quadrupole couplings of various elements lay typically 10% from the measured ones, and within 25% four times in five, though small ones can be far off."}, "notes": ["The gradients are for atoms at rest. Vzz is the tensor's principal value of largest size. A coupling is the size of eQVzz/h, for the isotope's tabulated quadrupole moment Q (Stone, IAEA, INDC(NDS)-0833, 2021, and for Bi arXiv:2503.19488). A site's number counts its element's sites in the structure's order. The gradients are calculated with harder PAW data than usual, which can change the gradients at elements other than Bi by about a tenth.", "Spin–orbit coupling is left out, which can move the gradients at and beside In and Bi. In our tests it moved some heavy elements' by next to nothing, and Bi's in Bi₂Se₃ by over half.", "At Sr, In1 and In2, a coarser mesh of k-points may change the gradient by up to a quarter, or by 0.04 × 10²¹ V/m² where it is small."], "caution": "Some of these results are doubtful; see the notes after them.", "values": {"sites": {"Sr": {"Vzz_1e21_V_per_m2": 0.96, "asymmetry": 0.61, "isotope": "87Sr", "quadrupole_coupling_size_MHz": 7.09, "highest_NQR_line_MHz": 1.15}, "In1": {"Vzz_1e21_V_per_m2": -13.3, "asymmetry": 0.06, "isotope": "115In", "quadrupole_coupling_size_MHz": 248, "highest_NQR_line_MHz": 41.3}, "In2": {"Vzz_1e21_V_per_m2": 6.26, "asymmetry": 0.9, "isotope": "115In", "quadrupole_coupling_size_MHz": 117, "highest_NQR_line_MHz": 18.1}, "Bi1": {"Vzz_1e21_V_per_m2": 45.5, "asymmetry": 0.15, "Vzz_axis": "along b", "isotope": "209Bi", "quadrupole_coupling_size_MHz": 464, "highest_NQR_line_MHz": 77.2}, "Bi2": {"Vzz_1e21_V_per_m2": 63.7, "asymmetry": 0.71, "Vzz_axis": "along b", "isotope": "209Bi", "quadrupole_coupling_size_MHz": 650, "highest_NQR_line_MHz": 104}, "Bi3": {"Vzz_1e21_V_per_m2": 51.7, "asymmetry": 0.98, "isotope": "209Bi", "quadrupole_coupling_size_MHz": 528, "highest_NQR_line_MHz": 80.8}}}, "structure": {"cell": {"a": 4.817, "b": 5.058, "c": 9.866}, "sites": [["Sr", "2q", 0, 0, 0.2515], ["In", "1e", 0, 0.5, 0], ["In", "2t", 0.5, 0.5, 0.2312], ["Bi", "1b", 0.5, 0, 0], ["Bi", "1d", 0.5, 0, 0.5], ["Bi", "1g", 0, 0.5, 0.5]], "relaxed_in": "r²SCAN+rVV10", "starting_structure": "a calculated one from the Alexandria database"}, "ground_state": {"method": "r²SCAN+rVV10", "program": "dft", "energy_above_hull_meV_per_atom": 72, "magnetic_order": "none"}, "notes_on_the_results": {"notes": ["By Löwdin's projections, Bi1's p orbital along the axis of Vzz holds 0.96 electrons, and the two across it 1.16 each on average; Bi2's p orbital along the axis of Vzz holds 0.92 electrons, and the two across it 1.17 each on average; Bi3's p orbital along the axis of Vzz holds 0.92 electrons, and the two across it 1.12 each on average. These counts move charge from anions to cations, so they compare only between sites with like neighbours, and to about 0.03 electron. In our tests such counts followed large changes of a gradient, but not always those of about 10%.", "Where the asymmetry is near 1, Vzz's sign and axis say little."]}, "run_times": {"this_property": ["r²SCAN+rVV10 single point with electric field gradients, 2 runs (8 atoms, 800 eV cutoff): 38 s (800 k-points) and 56 s (1,584 k-points) on 16 vCPUs (AMD EPYC).", "r²SCAN+rVV10 single point (8 atoms, 392 k-points): 12 s on 16 vCPUs (AMD EPYC).", "Together these used 28 vCPU-minutes."]}}